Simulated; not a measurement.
{"material": "amorphous Si₈₇Mg₁₃ oxynitride with 66% N", "nominal_atomic_percent": {"Mg": 5.4, "N": 38.57, "O": 19.87, "Si": 36.16}, "how_its_cells_were_made": "The learned potential PET-MAD-S 1.6 cooled 6 melts of about 100 atoms (starting temperature 3600 to 4100 K) at 80 to 90 K/ps, with its pressure corrected to DFT's, to 45% of their starting temperature, and then to 300 K in a few ps. VASP, in r²SCAN+rVV10 without spin, then relaxed each glass's atoms and volume at 0 K. Springs kept the hot anions from pairing. So fast a quench leaves more disorder than a real glass has, and the composition may really crystallise or unmix.", "cell": "Number 3 of 6. One cell's values scatter about the glass's.", "atoms_in_the_cell": {"Mg": 5, "N": 38, "O": 20, "Si": 36}, "structure": {"method": "A learned potential's quench, last relaxed in r²SCAN+rVV10 by our DFT code.", "cubic_cell_side_angstrom": 10.511, "positions_angstrom": {"Mg": [[9.45, 3.79, 7.16], [3.25, 1.63, 5.15], [6.26, 4.01, 7.87], [7.68, 6.31, 1.14], [0.52, 1.98, 5.05]], "N": [[0.86, 8.74, 0.18], [5.62, 7.9, 5.26], [10.17, 7.23, 8.51], [7.79, 9.94, 1.57], [6.45, 1.55, 7.51], [3.24, 3.16, 8.17], [1.38, 1.89, 1.88], [1.13, 1.5, 9.5], [6.02, 2.78, 4.63], [0.27, 9.74, 2.74], [0.74, 4.52, 7.72], [7.14, 7.69, 10.26], [0.18, 3.6, 3.8], [7.29, 6.95, 7.47], [5.72, 9.34, 8.56], [4.79, 0.26, 5.94], [8.15, 1.7, 10.22], [7.39, 0.37, 5.0], [10.17, 3.51, 0.7], [3.88, 0.48, 8.77], [9.12, 7.8, 1.6], [1.81, 0.55, 4.23], [2.74, 3.16, 0.33], [5.46, 3.56, 9.81], [4.24, 6.6, 3.16], [6.49, 2.08, 1.72], [4.05, 1.77, 2.76], [2.83, 10.13, 1.7], [9.36, 1.57, 7.56], [1.59, 1.62, 7.05], [1.84, 7.61, 2.14], [1.6, 6.16, 4.38], [2.72, 4.31, 2.76], [3.63, 8.4, 10.29], [6.67, 5.73, 4.66], [5.33, 4.19, 2.17], [7.68, 4.44, 0.65], [2.28, 3.51, 5.41]], "O": [[0.69, 8.5, 5.18], [8.2, 3.97, 3.34], [5.27, 5.28, 6.83], [9.73, 6.54, 6.01], [0.59, 9.84, 8.11], [8.79, 8.98, 6.76], [5.02, 6.74, 8.89], [9.06, 1.73, 2.33], [3.96, 5.78, 0.59], [7.86, 3.89, 6.14], [8.21, 3.56, 8.7], [6.78, 7.57, 2.66], [2.29, 6.22, 9.27], [5.08, 9.88, 3.36], [1.73, 6.91, 6.91], [3.19, 8.59, 4.54], [5.15, 10.44, 0.68], [9.99, 0.21, 5.23], [8.6, 8.72, 4.21], [9.09, 9.48, 9.65]], "Si": [[1.64, 4.43, 4.11], [2.83, 2.79, 2.02], [8.57, 9.87, 5.41], [4.56, 9.76, 9.82], [6.35, 1.37, 5.67], [5.53, 2.67, 2.99], [2.41, 8.7, 0.89], [6.37, 7.7, 8.78], [4.67, 9.29, 4.87], [0.25, 8.32, 1.76], [1.56, 0.37, 2.55], [0.78, 6.96, 5.61], [3.85, 3.55, 9.67], [1.94, 3.49, 7.05], [1.07, 6.13, 8.18], [7.26, 4.12, 4.67], [4.02, 5.26, 2.15], [0.63, 9.88, 4.43], [2.59, 1.55, 8.51], [6.24, 3.59, 0.81], [7.86, 1.14, 1.36], [8.68, 3.42, 10.35], [0.29, 0.95, 8.05], [8.04, 8.68, 2.72], [3.72, 6.77, 9.83], [4.38, 0.16, 2.11], [6.16, 6.43, 6.19], [5.8, 6.93, 3.83], [8.96, 7.41, 7.2], [5.24, 0.25, 7.67], [0.01, 8.8, 9.22], [2.71, 7.29, 3.61], [7.98, 1.79, 8.48], [1.04, 2.53, 0.33], [8.2, 8.81, 0.3], [9.55, 3.29, 2.6]]}}, "density": {"method": "The volume that VASP's r²SCAN+rVV10 gave after the learned potential's quench.", "known_error": "It was 4% from the measured density (root mean square) in 45 oxide glasses and dense films.", "g_per_cm3": 2.84}, "thermal_conductivity": {"method": "Calculated by the harmonic theory of Allen and Feldman, in r²SCAN+rVV10 without spin, by our plane-wave PAW DFT code. That relaxed the cell's atoms again at its volume, to 0.003 eV/Å, and found its force constants by perturbation theory, at 500 eV and Γ. They were interpolated to 4×4×4 wavevectors, with the long-ranged forces of the Born charges. A mode's diffusivity sums its couplings to the others by the heat flux, and we gave that sum's delta function a Gaussian's standard deviation of 1.7 meV, which is four spacings of the lower half of the modes. The modes have Bose–Einstein statistics, and the structure is frozen at every temperature. Anharmonicity, the long free paths of sound waves, any electrons' heat and a film's interfaces are left out.", "known_error": "It usually reads low, and it failed its check on films. For about 55 bulk oxide glasses at room temperature, it gave a median 0.8 of the measured value, and 0.65 to 1.1 for eight in ten. About a quarter of those were measured as diffusivities, which we multiplied by our own heat capacities. For 19 oxide and nitride films the median was 0.8 too, but that range was 0.5 to 1.6, and it predicted the changes between one laboratory's films no better than assuming none. In–Zn and In–Ga–Zn oxides read 0.45 to 0.75, and no oxide of Hf or Zr could be checked. Other temperatures are nearly unchecked, and the cold values can be much lower still, as Si₃N₄'s was at 100 K.", "cautions": ["Some of these results are doubtful; see the notes after them."], "at_300_k_w_per_m_k": 1.2, "along_x_y_and_z_at_300_k_w_per_m_k": [1.23, 1.08, 1.3], "by_temperature_w_per_m_k": {"100 K": 0.473, "150 K": 0.739, "200 K": 0.939, "250 K": 1.09, "300 K": 1.2, "400 K": 1.35, "500 K": 1.45, "600 K": 1.51}, "notes_on_the_results": {"cautions": ["In this cell, halving or doubling the Gaussian changes the value at 100 K by 11%."]}}, "dielectric_response": {"method": "Perturbation theory in r²SCAN+rVV10 by our DFT code, on a shifted 2×2×2 mesh, with the ions' part from the harmonic modes at Γ. One soft mode can dominate that part in a cell.", "known_error": "These weren't themselves checked against measurements. In 356 oxide cells both constants were a median 2% above those of a method in VASP, whose static constant erred by about 25% against measured oxides. That one was 1.6 to 1.8 times too high for five of nine films with much La or Zr, and only 0.4 to 0.6 of the four highest measured constants, those of Nb₂O₅, SrTa₂O₆, LaLuO₃ and a bismuth borate.", "electronic_dielectric_constant": 3.45, "static_dielectric_constant": 8.05, "mean_born_charges_e": {"Mg": 2.13, "N": -2.29, "O": -1.93, "Si": 3.2}}, "run_times": ["r²SCAN+rVV10 relaxation, perturbation theory with a field and Allen–Feldman sums in our DFT code (99 atoms): 358 s on 16 vCPUs (AMD EPYC)."]}